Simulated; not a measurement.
{"formula": "Zn2Sn3O8", "space_group": "P6_3mc", "property": "spin–orbit splittings at the band edges", "method": {"name": "r²SCAN with spin–orbit coupling", "program": "dft", "known_error": "In our tests on 11 semiconductors with no atom heavier than tellurium, r²SCAN's split-off energies were typically 5% under the measured ones (in Carrier and Wei, arXiv:cond-mat/0403409), while its gaps are usually too narrow, and its spin splittings have had only one test against measurement (Sakano et al., arXiv:1205.3005)."}, "notes": ["The bands, and so the gap, were made self-consistent with spin–orbit coupling, with no atom moved.", "The remaining notes are on the crystal's structure and ground state.", "The gap of an oxide of Zn, Cd, In or tetravalent Sn in r²SCAN is often half the real one."], "caution": "The crystal's structure or ground state is in some doubt; see the notes after the results.", "structure": {"cell": {"a": 6.249, "c": 9.31}, "sites": [["Zn", "2b", "1/3", "2/3", 0], ["Zn", "2b", "1/3", "2/3", 0.3648], ["Sn", "6c", 0.1641, 0.8359, 0.6609], ["O", "2a", 0, 0, 0.0473], ["O", "2b", "1/3", "2/3", 0.7789], ["O", "6c", 0.1661, 0.8339, 0.267], ["O", "6c", 0.484, 0.516, 0.5357]], "relaxed_in": "r²SCAN", "starting_structure": "a calculated one from the Materials Project"}, "values": {"r²SCAN_gap_without_the_coupling_eV": 2.09, "r²SCAN_gap_with_the_coupling_eV": 2.09, "valence_top_at": "M", "conduction_bottom_at": "Γ", "valence_spin_splitting_meV": 0, "valence_spin_splitting_coefficient_α_eV_Å": "under 0.05", "conduction_spin_splitting_meV": 0, "conduction_spin_splitting_coefficient_α_eV_Å": "under 0.05"}, "ground_state": {"method": "r²SCAN", "program": "dft", "energy_above_hull_meV_per_atom": 84, "magnetic_order": "none"}, "notes_on_the_results": {"notes": ["Without the coupling, neither edge is a threefold level that lies clear of the other bands, so no split-off energy is given.", "Spins at the valence edge: the band's two branches lie within 1 meV of each other. Near M they have no splitting that is linear in k, or one with a coefficient under 0.05 eV Å. The fit gives about 0.019, which is too small to be resolved here.", "Spins at the conduction edge: the band's two branches lie within 1 meV of each other. Near Γ they have no splitting that is linear in k, or one with a coefficient under 0.05 eV Å. The fit gives about 0.016, which is too small to be resolved here.", "The remaining notes are on the crystal's structure and ground state.", "Learned potentials relaxed some other structures of this formula and put them higher, and DFT didn't calculate them, so one may still be lower."]}, "run_times": {"this_property": ["r²SCAN+SOC single point with band energies (26 atoms, 48 k-points, with a search for the band edges over many further k-points): 73 s on 16 vCPUs (AMD EPYC)."]}}